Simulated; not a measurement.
{"material": "amorphous Ge₂₉S₇₁", "nominal_atomic_percent": {"Ge": 29.0, "S": 71.0}, "how_its_cells_were_made": "A learned potential (a NEP) cooled 6 melts of about 100 atoms (starting temperature 1200 K) at 0.7 K/ps, under 0.3 GPa, and another, PET-MAD, annealed them. VASP, in r²SCAN+rVV10 without spin, then relaxed each glass's atoms and volume at 0 K. The melts were cooled under a load, which was chosen to bring six trial glasses near their measured densities. So fast a quench leaves more disorder than a real glass has, and the composition may really crystallise or unmix.", "cell": "Number 6 of 6. One cell's values scatter about the glass's.", "atoms_in_the_cell": {"Ge": 29, "S": 71}, "structure": {"method": "A learned potential's quench, last relaxed in r²SCAN+rVV10 by our DFT code.", "cubic_cell_side_angstrom": 14.167, "positions_angstrom": {"Ge": [[8.91, 11.99, 7.92], [4.22, 11.68, 6.81], [4.91, 4.55, 14.08], [1.69, 11.8, 3.63], [4.08, 9.08, 10.93], [1.19, 2.91, 7.02], [7.62, 2.98, 5.46], [9.12, 0.8, 7.7], [12.51, 11.03, 2.86], [2.67, 10.97, 12.67], [13.81, 11.48, 9.16], [5.68, 4.33, 11.02], [7.0, 9.84, 1.9], [7.8, 1.58, 10.89], [12.31, 6.88, 11.09], [4.84, 3.28, 4.69], [1.8, 13.75, 7.87], [13.34, 4.83, 7.56], [10.82, 9.6, 9.9], [4.2, 10.62, 1.56], [10.88, 1.2, 1.37], [6.61, 9.79, 6.97], [9.84, 9.9, 2.48], [10.14, 5.2, 6.13], [2.61, 3.21, 1.87], [13.55, 3.01, 0.18], [13.85, 13.89, 1.53], [5.69, 7.32, 9.22], [8.58, 0.19, 13.34]], "S": [[8.52, 2.37, 12.85], [0.15, 6.91, 10.0], [12.34, 7.04, 5.01], [8.88, 10.68, 9.76], [12.3, 8.35, 12.79], [13.37, 13.6, 9.75], [10.61, 7.38, 9.74], [11.21, 4.32, 7.86], [11.85, 9.01, 2.11], [9.37, 1.6, 5.61], [7.93, 13.57, 11.36], [8.2, 8.69, 3.41], [8.03, 14.06, 2.4], [11.27, 10.0, 12.06], [0.77, 0.83, 6.36], [3.68, 12.17, 0.06], [8.72, 10.46, 0.63], [5.33, 8.84, 0.81], [3.84, 11.29, 10.81], [8.46, 10.73, 6.13], [12.37, 0.61, 2.92], [8.9, 1.74, 2.26], [5.86, 5.13, 8.99], [3.56, 8.01, 9.04], [11.39, 3.24, 0.59], [4.82, 9.82, 5.64], [13.23, 11.84, 0.93], [5.65, 2.13, 10.58], [1.65, 13.74, 2.51], [13.91, 11.23, 4.57], [13.95, 4.21, 12.45], [0.16, 3.4, 8.95], [7.47, 5.22, 12.06], [0.42, 3.63, 2.06], [10.54, 11.69, 3.63], [3.25, 3.74, 7.43], [1.19, 14.14, 10.0], [9.2, 2.34, 9.31], [2.35, 9.93, 2.6], [0.53, 11.5, 12.37], [11.71, 6.01, 3.36], [5.8, 2.01, 6.27], [5.14, 2.34, 0.16], [3.78, 4.91, 5.85], [2.81, 8.73, 12.75], [14.11, 0.9, 13.79], [6.71, 3.7, 3.52], [8.02, 4.86, 6.59], [7.38, 13.64, 8.03], [3.12, 12.74, 5.07], [6.14, 8.29, 11.17], [1.17, 11.62, 7.51], [5.81, 11.5, 2.81], [4.0, 13.71, 7.92], [12.03, 4.73, 11.79], [3.68, 5.19, 1.65], [13.82, 6.99, 8.02], [3.11, 1.97, 0.06], [3.88, 4.97, 12.14], [10.51, 7.41, 5.93], [6.93, 5.51, 14.06], [10.96, 4.27, 4.24], [5.69, 11.1, 8.48], [12.16, 10.3, 8.21], [10.6, 13.73, 14.04], [10.68, 13.34, 7.68], [3.27, 2.08, 3.68], [0.09, 4.21, 5.62], [7.18, 7.78, 7.63], [7.0, 13.78, 0.63], [0.31, 10.17, 10.82]]}}, "density": {"method": "The volume that VASP's r²SCAN+rVV10 gave after the learned potential's quench.", "known_error": "It was about 4% under the measured density in 32 chalcogenide glasses and films.", "g_per_cm3": 2.56}, "thermal_conductivity": {"method": "Calculated by the harmonic theory of Allen and Feldman, in r²SCAN+rVV10 without spin, by our plane-wave PAW DFT code. That relaxed the cell's atoms again at its volume, to 0.003 eV/Å, and found its force constants by perturbation theory, at 300 eV and Γ. They were interpolated to 4×4×4 wavevectors, with the long-ranged forces of the Born charges. A mode's diffusivity sums its couplings to the others by the heat flux, and we gave that sum's delta function a Gaussian's standard deviation of 0.64 meV, which is four spacings of the lower half of the modes. The modes have Bose–Einstein statistics, and the structure is frozen at every temperature. Anharmonicity, the long free paths of sound waves, any electrons' heat and a film's interfaces are left out.", "known_error": "It usually reads low, and it failed its check on changes. For about 35 chalcogenide glasses and films at room temperature, it gave a median of about 0.75 of the measured value, and 0.6 to 1.15 for eight in ten. Most bulk selenides read about 0.7, as did Ge₂Sb₂Te₅, the best-measured film, while one laboratory's films and two Te-rich glasses mostly read high. It followed the changes among bulk Ge–Ga–Se glasses, but among like tellurides it did worse than assuming none. Other temperatures are unchecked, and many such glasses soften or crystallise below 600 K.", "cautions": ["Some of these results are doubtful; see the notes after them."], "at_300_k_w_per_m_k": 0.214, "along_x_y_and_z_at_300_k_w_per_m_k": [0.266, 0.186, 0.19], "by_temperature_w_per_m_k": {"100 K": 0.172, "150 K": 0.193, "200 K": 0.204, "250 K": 0.21, "300 K": 0.214, "400 K": 0.218, "500 K": 0.221, "600 K": 0.222}, "notes_on_the_results": {"cautions": ["In this cell, some interpolated modes away from Γ are imaginary, and are left out."]}}, "dielectric_response": {"method": "Perturbation theory in r²SCAN+rVV10 by our DFT code, on one shifted k-point, with the ions' part from the harmonic modes at Γ. One soft mode can dominate that part in a cell.", "known_error": "These weren't checked against measurements, and defect levels in a quenched cell's gap can inflate them. In 99 chalcogenide cells the electronic constant was a median 6% above that of a method in VASP, and the static one 9%.", "electronic_dielectric_constant": 4.33, "static_dielectric_constant": 6.3, "mean_born_charges_e": {"Ge": 2.44, "S": -1.0}}, "run_times": ["r²SCAN+rVV10 relaxation, perturbation theory with a field and Allen–Feldman sums in our DFT code (100 atoms): 628 s on 16 vCPUs (AMD EPYC)."]}